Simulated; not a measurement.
{"formula": "BiZnVO5", "space_group": "P2_1/c", "property": "relaxed structure and formation energy", "method": {"name": "r²SCAN", "program": "dft", "known_error": "On oxides and halides in our tests, it missed measured formation enthalpies by 0.07 eV per atom and volumes by 1% on average. Its competing phases and elements may have used any of our builds. Put on one zero, their energies agreed within 0.13 meV per atom in nine of ten, but about one magnetic run in fifty ended in another state."}, "notes": ["A learned potential took the relaxation's first steps, and DFT finished it. No distortion of lower symmetry was looked for, except any that an order of spins or orbitals brings, so the crystal may be unstable against one.", "The values with spin–orbit coupling rest on a further run, with no atom moved. All the others leave it out. In our tests on four compounds of Pb, formation energies lay 0.12 eV per atom below measured enthalpies on average without the coupling, and 0.03 below with it.", "The hull is built from a list of measured and predicted phases of these elements, in the same method. Most of those were relaxed by a learned potential and then loosely by DFT, which in a few left the potential's cell as it was.", "In our tests the cohesive energies of 22 transition metals missed by 0.4 eV per atom on average, and a compound carries its elements' errors in proportion.", "Without spin–orbit coupling, which lowers free atoms of Tl, Pb, Bi and Po, the cohesive energy is too high.", "A label such as O1 counts that element's sites, in the structure's order.", "The relaxed crystal is itself among the listed phases, one from the Materials Project.", "With spin–orbit coupling a gap in r²SCAN is usually too narrow, so it needn't be nearer the real one than the gap without."], "caution": "Some of these results are doubtful; see the notes after them.", "values": {"formation_energy_eV_per_atom": -1.986, "energy_above_hull_meV_per_atom": 11, "cohesive_energy_eV_per_atom": 4.81, "band_gap_eV": 3.28, "gap_is_direct": false, "least_direct_gap_eV": 3.34, "density_g_per_cm3": 6.03, "volume_Å3_per_atom": 13.95, "magnetic_order": "none", "formation_energy_with_spin_orbit_eV_per_atom": -1.928, "band_gap_with_spin_orbit_eV": 3.18, "least_direct_gap_with_spin_orbit_eV": 3.24, "dimensions_of_bonding": 3, "is_polar": false, "nearest_neighbours_Å": {"V–O": 1.69, "Zn–O": 1.99, "Bi–O": 2.15}, "neighbours": {"Bi": "6 O (5 at 2.15 to 2.46 and 1 at 2.81 Å) [1 more O at 3.33 Å]", "Zn": "6 O at 1.99 to 2.25 Å [ZnO₆ octahedron, uneven bonds, angles 79 to 102°]", "V": "4 O (1 at 1.69, 2 at 1.72 and 1 at 1.74 Å) [VO₄ tetrahedron, angles 103 to 113°]", "O1": "1 V at 1.69 Å, 1 Zn at 1.99 Å (V–O–Zn 130°) and 1 Bi at 2.81 Å", "O2, O4 and O5": "1 V at 1.72 to 1.74 Å, 1 Zn at 2.07 to 2.25 Å and 1 Bi at 2.30 to 2.46 Å", "O3": "2 Zn at 2.06 and 2.14 Å and 2 Bi at 2.15 and 2.23 Å"}, "shortest_distances_of_other_pairs_Å": {"Zn–Zn": 3.19, "Bi–Zn": 3.29, "Bi–V": 3.31, "Zn–V": 3.34, "Bi–Bi": 3.47}, "lowest_mixture_of_other_formulas": [{"formula": "BiVO4", "space_group": "I4_1/a", "share_of_atoms": 0.75, "formation_energy_eV_per_atom": -2.116, "structure_is_from": "the Materials Project"}, {"formula": "ZnO", "space_group": "P6_3mc", "share_of_atoms": 0.25, "formation_energy_eV_per_atom": -1.636, "structure_is_from": "the Materials Project"}], "energy_above_that_mixture_meV_per_atom": 11}, "structure": {"cell": {"a": 5.266, "b": 11.692, "c": 7.867, "beta": 112.78}, "sites": [["Bi", "4e", 0.0696, 0.0946, 0.1825], ["Zn", "4e", 0.4504, 0.0823, 0.8286], ["V", "4e", 0.1832, 0.6494, 0.9695], ["O", "4e", 0.1589, 0.1729, 0.6358], ["O", "4e", 0.2483, 0.5756, 0.1707], ["O", "4e", 0.2368, 0.0248, 0.9823], ["O", "4e", 0.2936, 0.5692, 0.8252], ["O", "4e", 0.3197, 0.715, 0.51]], "relaxed_in": "r²SCAN", "before_relaxation": {"source": "a calculated one from the Materials Project", "space_group": "P2_1/c", "cell": {"a": 5.382, "b": 11.791, "c": 8.02, "beta": 112.55}, "sites": [["Bi", "4e", 0.0572, 0.0957, 0.1768], ["Zn", "4e", 0.4519, 0.0808, 0.8268], ["V", "4e", 0.181, 0.648, 0.9679], ["O", "4e", 0.1581, 0.1745, 0.6422], ["O", "4e", 0.2384, 0.5741, 0.1681], ["O", "4e", 0.2424, 0.0256, 0.9865], ["O", "4e", 0.2943, 0.5669, 0.8263], ["O", "4e", 0.3174, 0.715, 0.5115]]}}, "notes_on_the_results": {"notes": ["Through its 6 O, Bi shares edges with 1 Bi, 3 Zn and 1 V, and corners with 2 Zn and 2 V. Through its 6 O, Zn shares edges with 3 Bi and 1 Zn, and corners with 2 Bi and 4 V. Through its 4 O, V shares an edge with 1 Bi, and corners with 2 Bi and 4 Zn.", "The formation energy is relative to rhombohedral Bi, hcp Zn, bcc V and O₂ molecules.", "Learned potentials relaxed some other structures of this formula and put them higher, and DFT didn't calculate them, so one may still be lower. The nearest is in space group Pbca, and is estimated to lie about 30 meV per atom higher.", "No moments survive from a start with parallel spins.", "The band gap is indirect, from a point near k = (0.46, 0, −0.55) to a point near k = (0.32, 0, −0.15). The least direct gap lies at a point near k = (0.4, 0, −0.3). Here k is in the reciprocal axes of the conventional cell.", "Its band edges weren't searched for again with spin–orbit coupling, so its gap with that may be too wide.", "Without spin–orbit coupling, a wide gap in r²SCAN of an oxide of Bi is typically within about 10% of the measured edge of absorption."]}, "run_times": {"relaxation_and_ground_state": ["The learned potential PET-OMat, first guess at the structure, which DFT may not use (32 atoms): 17 s on 4 vCPUs (AMD EPYC).", "r²SCAN single point, 2 runs (32 atoms): 32 s (108 k-points) and 39 s (24 k-points, spin-polarised) on 4 vCPUs.", "r²SCAN relaxation (32 atoms, 24 k-points, 9 steps): 1.9 min on 4 vCPUs (AMD EPYC 7R43).", "r²SCAN single point with band energies, 3 runs (32 atoms, 24 k-points): from 9 s (bands at 10 k-points) to 21 s (bands at 69 k-points) on 16 vCPUs (AMD EPYC), summing to 47 s.", "r²SCAN single point (32 atoms, 12 k-points): 13 s on 4 vCPUs (AMD EPYC).", "r²SCAN+SOC single point with band energies (32 atoms, 12 k-points, bands at 16 k-points): 30 s on 16 vCPUs (AMD EPYC).", "Together these used 35 vCPU-minutes."]}}